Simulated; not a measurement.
{"subject": "A step of wet etching: the Si–C bond of SiF₃–CH₂Cl, attacked in water by HF₂⁻, with 3 further water molecules", "context": "The cluster is a free molecule that stands for one site of a low-k film, as made or after a plasma, with no lattice to hold it. The etchant is met in buffered and dilute HF. Clusters and etchants are crossed systematically, so this needn't be a workable etch, and one step's rate isn't a film's etch rate.", "cluster_smiles": "F[Si:1](F)(F)[CH2:2]Cl", "etchant_smiles": "[F-:3].F", "numbered_atoms": "1 is the centre, 2 leaves it, and 3 or an atom like it attacks. Protons on N, O, S and halogens are free to move, so the names are of the starting forms.", "total_charge": -1, "method": {"search": "A learned potential (OrbMol-v2), with a correction for the solvent that we fitted to DFT, searched at random for the complexes, intermediates and saddles, with protons passing directly or by way of the other molecules. It kept only paths on which the named etchant breaks the named bond, though a water may bind the centre too, and which leave the cluster's other bonds whole. So an attack by another of the molecules, on another bond or on a capping group may be faster. Most of that search ran on a quicker network that we taught to copy the potential, which then refined the lowest. All structures are closed shells, so no path by way of radicals, or of the solid's own electrons and holes, was searched.", "structures_and_vibrations": "B3LYP-D4 in PySCF, in a C-PCM continuum of water with SMD's radii (but at least 2 Å for metals), then converged the lowest candidates, followed each saddle downhill to both its ends by relaxations in short steps, and gave the vibrations, by differences of its forces. Its basis is def2-SVP on H to F, and def2-TZVP on heavier atoms without the main groups' f functions, with diffuse functions on N, chalcogens and halogens. Every structure, vibration and energy here is from DFT or beyond. ", "energies": "Final energies are single points by PySCF, in the def2-TZVPD basis with density fitting, in SMD's continuum of water at 25 °C, with SMD18's radii for Br and I and at least 2 Å for each metal. Elements past Kr have def2's scalar-relativistic core potentials, and there is no other relativity, no spin–orbit coupling and no counterpoise correction. The second continuum is C-PCM, with 1.2 times the van der Waals radii (1.32 Å for H, and at least 2.4 Å for metals) and no surface tensions. The values in a vacuum are on the same structures. There most ions with two or more negative charges don't bind their last electrons, which only the basis holds in. CCSD(T) is a composite estimate of its basis limit in a vacuum, with ωB97M-V's solvation energy added: Hartree–Fock in quadruple zeta, MP2's correlation extrapolated from triple and quadruple zeta (both by PySCF), and Psi4's DLPNO-CCSD(T) less its local MP2 in triple zeta, with its normal cut-offs, but for a tight one on pairs and looser ones on triples. The bases are jun-cc-pV(n+d)Z for H, B to F and Al to Cl, cc-pwCVnZ for the d block, and aug-cc-pwCVnZ less its highest diffuse shell for the heavier p block, with core potentials from Cu on. The d block's outer cores and the heavier p block's d shells are correlated, and other cores are frozen. On 14 small reactions of ours, the local approximation was 0.014 eV (0.6% of their mean size) from canonical CCSD(T) on average, and at most 0.04 eV (3%), and bound every complex a little too weakly.", "charges_and_bond_orders": "Charges, Wiberg's bond orders (both in intrinsic atomic orbitals) and frontier levels are ωB97M-V's in SMD. Atoms are numbered by their lines in that point's own structure, and angles are in degrees.", "free_energies": "A free energy adds to each method's energy the zero-point and thermal terms of a rigid rotor and harmonic oscillator, with Grimme's free-rotor entropy for soft modes, at 1 mol/L. Each state is the lowest arrangement that was found for it, with no symmetry number or entropy of conformers, so values are for one bond. Changes of conformer and of hydrogen bonds, the moves of protons away from an intermediate's centre or within the reactants' and products' complexes, and a metal's uptake of water are all taken to be fast.", "barriers_and_rates": "The barrier is the largest rise in free energy along the path, from the separate reactants, their complex, or any intermediate that is reached before that rise's top. B3LYP-D4, with estimated thermal terms, judges which minima off the path are so reached. But where such a minimum seemed deep enough to raise the barrier, and its way in lay within about 30 kJ/mol of that top, ωB97M-V at 25 °C settles it for all methods. Every method's barrier is along the path that is lowest by ωB97M-V, which needn't be its own lowest. Rates are Eyring's, with no tunnelling or recrossing. The continuum is that of pure water at 25 °C at every temperature, which is a rough stand-in for a hot or concentrated bath, and its own entropy is counted in the energy. Bringing molecules together costs a gas's entropy here, so a barrier from the separate reactants probably grows too fast with temperature, by roughly 15 kJ/mol in 100 K, and these rates give no reliable activation energy."}, "known_errors": "These calculations missed their check against measurements, in every method. On 31 measured rates of molecules in water, ωB97M-V's barriers are 13 kJ/mol (17%) off on average, which is over a hundredfold in rate. It orders 49 of 53 clearly different pairs of molecules' rates rightly, but its differences are about as far off as the measured ones are large. Against 19 etch rates of Si, Ge and their compounds, each taken as one site's barrier, it's 27 kJ/mol (30%) off, and orders only 16 of 21 clear pairs rightly, so it doesn't predict selectivities. Its 22 activation energies are 30 kJ/mol (51%) too low on average. No molecule tested an oxidation, fluoride's attack on Si, or any bond of Si or Ge but Si–O, and nothing tested HfO₂, ZrO₂, a low-k film or any III–V compound but AlN. In our own tests, three new searches in place of the one, with an earlier and less thorough way of following them up, moved 102 barriers by 4 kJ/mol (6%) on average, 13 of them by over 10, and by at most 26. Converging and vibrating the structures again in a triple-zeta basis on every atom moved 21 smaller cases' barriers by 1.2 kJ/mol (1.4%) on average, and by at most 4. The forces leave out the grid's response. Adding it, on a finer grid, moved 34 structures' free energies by 0.3 kJ/mol on average (0.4% of a typical barrier), and by at most 3.", "separate_reactants": {"about": "The zero of every level is the cluster alone at 1 mol/L, and the etchant together with its waters at 1 mol/L, each in the continuum. The etchant's waters are arranged as in a further search, for forms with fewer hydrogen bonds, whose softer vibrations lower the free energy. ", "cluster": {"centre": "Si2", "centre's_charge": 2.05, "centre's_neighbours": [{"atoms": "Si2–C5", "group": "CH₂(Cl), which leaves", "length_ang": 1.841, "bond_order": 0.79, "charge": -0.74}, {"atoms": "Si2–F1", "group": "F", "length_ang": 1.59, "bond_order": 0.67, "charge": -0.57, "hydrogen_bonds_accepted": 0, "angle_from_the_leaving_atom": 112}, {"atoms": "Si2–F3", "group": "F", "length_ang": 1.59, "bond_order": 0.66, "charge": -0.56, "hydrogen_bonds_accepted": 0, "angle_from_the_leaving_atom": 111}, {"atoms": "Si2–F4", "group": "F", "length_ang": 1.59, "bond_order": 0.67, "charge": -0.57, "hydrogen_bonds_accepted": 0, "angle_from_the_leaving_atom": 112}], "highest_filled_eV": -10.982, "lowest_empty_eV": 0.778}, "etchant_with_its_waters": {"molecules": "HF₂⁻ + 3 H₂O", "highest_filled_eV": -11.33, "imaginary_modes_counted_as_real_per_cm": ["52i"]}}, "mechanism": "associative: the centre takes a new group, and the bond breaks afterwards", "lowest_path_found": [{"point": "the reactants' complex", "molecules": "SiCH₂ClF₃ + HF₂⁻ + 3 H₂O", "free_energy_at_25_C_kJ_per_mol": {"ωB97M-V": 36.5, "PBE0-D3(BJ)": 36.1, "r²SCAN-D4": 31.0, "LC-ωPBE-D3(BJ)": 38.9, "CCSD(T)": 42.5, "ωB97M-V in C-PCM": 37.6}, "energy_without_thermal_terms_by_ωB97M-V_kJ_per_mol": -26.4, "centre": "Si2", "centre's_charge": 2.03, "centre's_neighbours": [{"atoms": "Si2–C5", "group": "CH₂(Cl), which leaves", "length_ang": 1.841, "bond_order": 0.79, "charge": -0.72}, {"atoms": "Si2–F1", "group": "F", "length_ang": 1.589, "bond_order": 0.66, "charge": -0.56, "hydrogen_bonds_accepted": 0, "angle_from_the_leaving_atom": 113}, {"atoms": "Si2–F3", "group": "F", "length_ang": 1.592, "bond_order": 0.67, "charge": -0.57, "hydrogen_bonds_accepted": 0, "angle_from_the_leaving_atom": 112}, {"atoms": "Si2–F4", "group": "F", "length_ang": 1.59, "bond_order": 0.67, "charge": -0.56, "hydrogen_bonds_accepted": 0, "angle_from_the_leaving_atom": 113}]}, {"point": "held point 1", "what": "No lower saddle was found for this part, in which Si2–F7 forms. In its place this is the structure relaxed with Si2–F7 held apart, from which DFT falls to the bonded side when it's let go.", "force_left_on_that_bond_eV_per_ang": 0.06, "free_energy_at_25_C_kJ_per_mol": {"ωB97M-V": 37.9, "PBE0-D3(BJ)": 37.8, "r²SCAN-D4": 32.4, "LC-ωPBE-D3(BJ)": 41.7, "CCSD(T)": 42.8, "ωB97M-V in C-PCM": 37.0}, "energy_without_thermal_terms_by_ωB97M-V_kJ_per_mol": -24.2, "centre": "Si2", "centre's_charge": 2.03, "centre's_neighbours": [{"atoms": "Si2–C5", "group": "CH₂(Cl), which leaves", "length_ang": 1.842, "bond_order": 0.79, "charge": -0.73}, {"atoms": "Si2–F1", "group": "F", "length_ang": 1.589, "bond_order": 0.66, "charge": -0.56, "hydrogen_bonds_accepted": 0, "angle_from_the_leaving_atom": 112}, {"atoms": "Si2–F3", "group": "F", "length_ang": 1.588, "bond_order": 0.67, "charge": -0.56, "hydrogen_bonds_accepted": 0, "angle_from_the_leaving_atom": 113}, {"atoms": "Si2–F4", "group": "F", "length_ang": 1.594, "bond_order": 0.66, "charge": -0.57, "hydrogen_bonds_accepted": 0, "angle_from_the_leaving_atom": 111}, {"atoms": "Si2–F7", "group": "F", "length_ang": 3.278, "bond_order": 0, "charge": -0.64, "hydrogen_bonds_accepted": 2, "angle_from_the_leaving_atom": 72}], "other_imaginary_modes_counted_as_real_per_cm": ["10i"]}, {"point": "intermediate 1", "what": "an adduct", "molecules": "SiCH₂ClF₄⁻ + HF + 3 H₂O", "free_energy_at_25_C_kJ_per_mol": {"ωB97M-V": -6.4, "PBE0-D3(BJ)": -4.3, "r²SCAN-D4": -13.4, "LC-ωPBE-D3(BJ)": 1.0, "CCSD(T)": 0.4, "ωB97M-V in C-PCM": -9.2}, "energy_without_thermal_terms_by_ωB97M-V_kJ_per_mol": -85.8, "centre": "Si2", "centre's_charge": 1.97, "centre's_neighbours": [{"atoms": "Si2–C5", "group": "CH₂(Cl), which leaves", "length_ang": 1.889, "bond_order": 0.72, "charge": -0.71}, {"atoms": "Si2–F1", "group": "F", "length_ang": 1.682, "bond_order": 0.54, "charge": -0.64, "hydrogen_bonds_accepted": 0, "angle_from_the_leaving_atom": 97}, {"atoms": "Si2–F3", "group": "F", "length_ang": 1.641, "bond_order": 0.61, "charge": -0.6, "hydrogen_bonds_accepted": 0, "angle_from_the_leaving_atom": 121}, {"atoms": "Si2–F4", "group": "F", "length_ang": 1.648, "bond_order": 0.59, "charge": -0.59, "hydrogen_bonds_accepted": 1, "angle_from_the_leaving_atom": 121}, {"atoms": "Si2–F8", "group": "F", "length_ang": 1.737, "bond_order": 0.46, "charge": -0.62, "hydrogen_bonds_accepted": 1, "angle_from_the_leaving_atom": 88}]}, {"point": "saddle 1", "what": "Between the two ends of its descents, Si2–F7 forms and H20 moves from F7 to O9.", "unstable_mode_per_cm": "123i", "that_mode_mostly_changes": ["Si2–F7", "O9–H20"], "free_energy_at_25_C_kJ_per_mol": {"ωB97M-V": 11.4, "PBE0-D3(BJ)": 21.5, "r²SCAN-D4": 4.4, "LC-ωPBE-D3(BJ)": 23.4, "CCSD(T)": 22.5, "ωB97M-V in C-PCM": 8.8}, "energy_without_thermal_terms_by_ωB97M-V_kJ_per_mol": -67.1, "centre": "Si2", "centre's_charge": 1.93, "centre's_neighbours": [{"atoms": "Si2–C5", "group": "CH₂(Cl), which leaves", "length_ang": 1.899, "bond_order": 0.69, "charge": -0.7}, {"atoms": "Si2–F1", "group": "F", "length_ang": 1.703, "bond_order": 0.51, "charge": -0.61, "hydrogen_bonds_accepted": 1, "angle_from_the_leaving_atom": 98}, {"atoms": "Si2–F3", "group": "F", "length_ang": 1.671, "bond_order": 0.55, "charge": -0.63, "hydrogen_bonds_accepted": 0, "angle_from_the_leaving_atom": 101}, {"atoms": "Si2–F4", "group": "F", "length_ang": 1.679, "bond_order": 0.54, "charge": -0.64, "hydrogen_bonds_accepted": 0, "angle_from_the_leaving_atom": 99}, {"atoms": "Si2–F7", "group": "FH", "length_ang": 2.333, "bond_order": 0.17, "charge": -0.55, "hydrogen_bonds_accepted": 0, "angle_from_the_leaving_atom": 179}, {"atoms": "Si2–F8", "group": "F", "length_ang": 1.694, "bond_order": 0.52, "charge": -0.6, "hydrogen_bonds_accepted": 1, "angle_from_the_leaving_atom": 101}], "other_changing_bonds": [{"atoms": "F7–H20", "length_ang": 1.077, "bond_order": 0.47}, {"atoms": "O9–H20", "length_ang": 1.294, "bond_order": 0.35}]}, {"point": "intermediate 2", "what": "an adduct", "molecules": "SiCH₂ClF₅²⁻ + H₃O⁺ + 2 H₂O", "free_energy_at_25_C_kJ_per_mol": {"ωB97M-V": -1.6, "PBE0-D3(BJ)": 9.2, "r²SCAN-D4": -10.8, "LC-ωPBE-D3(BJ)": 10.4, "CCSD(T)": 12.4, "ωB97M-V in C-PCM": 2.0}, "energy_without_thermal_terms_by_ωB97M-V_kJ_per_mol": -93.7, "centre": "Si2", "centre's_charge": 1.91, "centre's_neighbours": [{"atoms": "Si2–C5", "group": "CH₂(Cl), which leaves", "length_ang": 1.94, "bond_order": 0.65, "charge": -0.68}, {"atoms": "Si2–F1", "group": "F", "length_ang": 1.734, "bond_order": 0.47, "charge": -0.62, "hydrogen_bonds_accepted": 1, "angle_from_the_leaving_atom": 95}, {"atoms": "Si2–F3", "group": "F", "length_ang": 1.78, "bond_order": 0.42, "charge": -0.6, "hydrogen_bonds_accepted": 1, "angle_from_the_leaving_atom": 90}, {"atoms": "Si2–F4", "group": "F", "length_ang": 1.714, "bond_order": 0.49, "charge": -0.66, "hydrogen_bonds_accepted": 0, "angle_from_the_leaving_atom": 90}, {"atoms": "Si2–F7", "group": "F", "length_ang": 1.745, "bond_order": 0.48, "charge": -0.61, "hydrogen_bonds_accepted": 1, "angle_from_the_leaving_atom": 176}, {"atoms": "Si2–F8", "group": "F", "length_ang": 1.71, "bond_order": 0.5, "charge": -0.66, "hydrogen_bonds_accepted": 0, "angle_from_the_leaving_atom": 94}]}, {"point": "saddle 2", "what": "Between the two ends of its descents, Si2–C5 breaks, H17 moves from O10 to C5 and H20 moves from O11 to O10.", "unstable_mode_per_cm": "1113i", "that_mode_mostly_changes": ["C5–H17", "O10–H17"], "free_energy_at_25_C_kJ_per_mol": {"ωB97M-V": 79.5, "PBE0-D3(BJ)": 87.7, "r²SCAN-D4": 62.0, "LC-ωPBE-D3(BJ)": 94.7, "CCSD(T)": 94.0, "ωB97M-V in C-PCM": 76.5}, "energy_without_thermal_terms_by_ωB97M-V_kJ_per_mol": 5.0, "centre": "Si2", "centre's_charge": 2.0, "centre's_neighbours": [{"atoms": "Si2–C5", "group": "CH₂(Cl), which leaves", "length_ang": 2.384, "bond_order": 0.29, "charge": -0.71}, {"atoms": "Si2–F1", "group": "F", "length_ang": 1.696, "bond_order": 0.5, "charge": -0.61, "hydrogen_bonds_accepted": 1, "angle_from_the_leaving_atom": 90}, {"atoms": "Si2–F3", "group": "F", "length_ang": 1.68, "bond_order": 0.53, "charge": -0.64, "hydrogen_bonds_accepted": 0, "angle_from_the_leaving_atom": 82}, {"atoms": "Si2–F4", "group": "F", "length_ang": 1.677, "bond_order": 0.53, "charge": -0.64, "hydrogen_bonds_accepted": 0, "angle_from_the_leaving_atom": 83}, {"atoms": "Si2–F7", "group": "F", "length_ang": 1.668, "bond_order": 0.55, "charge": -0.63, "hydrogen_bonds_accepted": 0, "angle_from_the_leaving_atom": 175}, {"atoms": "Si2–F8", "group": "F", "length_ang": 1.695, "bond_order": 0.51, "charge": -0.63, "hydrogen_bonds_accepted": 0, "angle_from_the_leaving_atom": 91}], "other_changing_bonds": [{"atoms": "C5–H17", "length_ang": 1.486, "bond_order": 0.33}, {"atoms": "O10–H17", "length_ang": 1.159, "bond_order": 0.48}, {"atoms": "O10–H20", "length_ang": 1.028, "bond_order": 0.65}, {"atoms": "O11–H20", "length_ang": 1.539, "bond_order": 0.19}]}, {"point": "the products' complex", "molecules": "SiH₂OF₅⁻ + CH₃Cl + 2 H₂O", "free_energy_at_25_C_kJ_per_mol": {"ωB97M-V": -140.2, "PBE0-D3(BJ)": -122.2, "r²SCAN-D4": -144.8, "LC-ωPBE-D3(BJ)": -127.0, "CCSD(T)": -135.1, "ωB97M-V in C-PCM": -144.6}, "energy_without_thermal_terms_by_ωB97M-V_kJ_per_mol": -225.7, "centre": "Si2", "centre's_charge": 2.01, "centre's_neighbours": [{"atoms": "Si2–C5", "group": "CH₃(Cl), which leaves", "length_ang": 4.532, "bond_order": 0, "charge": -0.43}, {"atoms": "Si2–F1", "group": "F", "length_ang": 1.677, "bond_order": 0.54, "charge": -0.64, "hydrogen_bonds_accepted": 0}, {"atoms": "Si2–F3", "group": "F", "length_ang": 1.719, "bond_order": 0.48, "charge": -0.62, "hydrogen_bonds_accepted": 1}, {"atoms": "Si2–F4", "group": "F", "length_ang": 1.687, "bond_order": 0.52, "charge": -0.65, "hydrogen_bonds_accepted": 0}, {"atoms": "Si2–F7", "group": "F", "length_ang": 1.686, "bond_order": 0.52, "charge": -0.65, "hydrogen_bonds_accepted": 0}, {"atoms": "Si2–F8", "group": "F", "length_ang": 1.685, "bond_order": 0.52, "charge": -0.65, "hydrogen_bonds_accepted": 0}, {"atoms": "Si2–O10", "group": "OH₂", "length_ang": 1.911, "bond_order": 0.38, "charge": -0.7, "hydrogen_bonds_accepted": 0}]}], "barrier": {"at_25_C_kJ_per_mol": {"ωB97M-V": 85.8, "PBE0-D3(BJ)": 92.0, "r²SCAN-D4": 75.4, "LC-ωPBE-D3(BJ)": 94.7, "CCSD(T)": 94.0, "ωB97M-V in C-PCM": 85.7}, "range_over_the_methods_kJ_per_mol": 19.3, "that_range_as_percent_of_ωB97M-V's_barrier": 22, "by_ωB97M-V_it_runs": "from intermediate 1 to saddle 2", "its_parts_by_ωB97M-V_kJ_per_mol": {"energy_in_a_vacuum": 165.5, "the_continuum": -74.7, "zero_point_energy": -9.1, "thermal_enthalpy": -2.1, "minus_T_times_entropy": 6.2}, "the_same_rise_by_the_structures'_B3LYP-D4_kJ_per_mol": 102.5}, "rates": [{"celsius": 25, "barrier_by_ωB97M-V_kJ_per_mol": 85.8, "log10_of_the_rate_per_second_with_1_mol_per_L_of_etchant": {"ωB97M-V": -2.2, "PBE0-D3(BJ)": -3.3, "r²SCAN-D4": -0.4, "LC-ωPBE-D3(BJ)": -3.8, "CCSD(T)": -3.7, "ωB97M-V in C-PCM": -2.2}, "log10_of_the_dilute_rate_constant_from_the_separate_reactants_by_ωB97M-V_L_per_mol_s": -1.1}, {"celsius": 80, "barrier_by_ωB97M-V_kJ_per_mol": 92.4, "log10_of_the_rate_per_second_with_1_mol_per_L_of_etchant": {"ωB97M-V": -0.8, "PBE0-D3(BJ)": -2.0, "r²SCAN-D4": 1.6, "LC-ωPBE-D3(BJ)": -3.0, "CCSD(T)": -3.0, "ωB97M-V in C-PCM": -0.4}}], "other_minima": [{"point": "intermediate 3", "what": "an adduct", "molecules": "SiCH₄OClF₄⁻ + HF + 2 H₂O", "free_energy_at_25_C_kJ_per_mol": {"ωB97M-V": 5.1, "PBE0-D3(BJ)": 12.2, "r²SCAN-D4": -4.0, "LC-ωPBE-D3(BJ)": 14.3, "CCSD(T)": 15.6, "ωB97M-V in C-PCM": 2.0}, "energy_without_thermal_terms_by_ωB97M-V_kJ_per_mol": -79.4, "centre": "Si2", "centre's_charge": 1.89, "centre's_neighbours": [{"atoms": "Si2–C5", "group": "CH₂(Cl), which leaves", "length_ang": 1.941, "bond_order": 0.67, "charge": -0.68}, {"atoms": "Si2–F1", "group": "F", "length_ang": 1.712, "bond_order": 0.5, "charge": -0.61, "hydrogen_bonds_accepted": 1, "angle_from_the_leaving_atom": 177}, {"atoms": "Si2–F3", "group": "F", "length_ang": 1.697, "bond_order": 0.51, "charge": -0.65, "hydrogen_bonds_accepted": 0, "angle_from_the_leaving_atom": 92}, {"atoms": "Si2–F4", "group": "F", "length_ang": 1.687, "bond_order": 0.52, "charge": -0.64, "hydrogen_bonds_accepted": 0, "angle_from_the_leaving_atom": 91}, {"atoms": "Si2–F7", "group": "F", "length_ang": 1.736, "bond_order": 0.47, "charge": -0.62, "hydrogen_bonds_accepted": 1, "angle_from_the_leaving_atom": 91}, {"atoms": "Si2–O11", "group": "OH₂", "length_ang": 1.964, "bond_order": 0.36, "charge": -0.69, "hydrogen_bonds_accepted": 0, "angle_from_the_leaving_atom": 94}]}], "net_reaction": {"about": "That bond's reaction with the neutral reagent, between separate molecules in the continuum with no explicit water, each at 1 mol/L but for water, which is pure. Against eight measured equilibria, ωB97M-V's net reactions are 28 kJ/mol (109%) too favourable for the four in which HF replaces a borate's OH, and 6 (47%) off on average for the rest. Against the NBS tables (Wagman et al., J. Phys. Chem. Ref. Data 11, Suppl. 2, 1982), ωB97M-V in SMD hydrates a lone HF 14 kJ/mol (43%) too weakly, and a water 4 kJ/mol (16%) too strongly, which by itself makes the side with HF too high.", "smiles": "F + F[Si](F)(F)CCl >> CCl + F[Si](F)(F)F", "free_energy_at_25_C_kJ_per_mol": {"ωB97M-V": -122.6, "PBE0-D3(BJ)": -117.0, "r²SCAN-D4": -130.0, "LC-ωPBE-D3(BJ)": -116.0, "CCSD(T)": -127.7, "ωB97M-V in C-PCM": -127.8}, "energy_without_thermal_terms_by_ωB97M-V_kJ_per_mol": -120.0}, "other_saddles_or_held_points": {"about": "These are the structures' own B3LYP-D4 energies, with no thermal terms, above the reactants' complex. None is on the paths above.", "list": [{"between": ["intermediate 3", "intermediate 1"], "is_a_saddle": true, "energy_kJ_per_mol": -28.0, "changing_bonds_ang": ["Si–O 2.80"]}, {"between": ["the products' complex", "intermediate 3"], "is_a_saddle": true, "energy_kJ_per_mol": 83.4, "changing_bonds_ang": ["Si–C 2.45", "C–H 1.51", "F–H 1.12", "O–H 1.15", "O–H 1.23"]}]}, "starts_in_the_search": 7851, "series": ["SiF₃ bound to an organic group, in which what changes is the group that leaves", "SiF₃–CH₂Cl with each etchant"], "structures_ang": {"the separate cluster": ["F 0.837 0.939 1.628", "Si 0.497 -0.280 0.665", "F 1.878 -0.973 0.290", "F -0.324 -1.328 1.534", "C -0.419 0.250 -0.841", "Cl -1.988 1.020 -0.369", "H 0.161 0.984 -1.419", "H -0.643 -0.610 -1.489"], "the reactants' complex": ["F 0.157 -2.893 -0.050", "Si 1.225 -1.943 0.645", "F 2.555 -2.807 0.781", "F 0.725 -1.674 2.130", "C 1.517 -0.391 -0.302", "Cl 2.842 0.560 0.484", "F -1.414 -0.629 -2.053", "F -0.565 1.413 -2.629", "O -0.075 2.995 -0.449", "O -0.754 1.446 1.804", "O -2.025 -0.588 0.508", "H 0.619 0.238 -0.321", "H 1.820 -0.608 -1.336", "H -0.974 0.415 -2.352", "H -0.292 2.447 0.337", "H -0.244 2.410 -1.218", "H 0.031 1.115 2.264", "H -1.169 0.648 1.395", "H -1.808 -0.660 -0.457", "H -2.171 -1.493 0.818"], "held point 1": ["F -2.669 0.920 -0.744", "Si -1.273 1.681 -0.748", "F -0.170 0.670 -1.280", "F -1.394 2.809 -1.868", "C -0.869 2.411 0.893", "Cl 0.672 3.358 0.785", "F -1.100 -0.760 1.433", "F -1.676 -2.343 -0.116", "O 2.502 -1.254 -0.881", "O 0.341 -2.713 -1.938", "O 1.507 -0.363 1.508", "H -0.736 1.622 1.643", "H -1.663 3.095 1.225", "H -1.404 -1.579 0.631", "H 2.670 -0.464 -1.416", "H 2.162 -0.909 -0.017", "H -0.383 -2.576 -1.290", "H 1.096 -2.194 -1.580", "H 1.857 -0.881 2.247", "H 0.529 -0.530 1.513"], "intermediate 1": ["F -1.445 2.718 -1.181", "Si -0.640 2.111 0.165", "F -1.010 3.477 0.994", "F 0.769 2.095 -0.689", "C -1.675 0.542 0.354", "Cl -2.692 0.009 -1.055", "F 0.250 -2.599 1.254", "F 0.262 1.593 1.556", "O 2.022 -0.433 -1.322", "O -0.119 -2.196 -1.494", "O 1.733 -0.710 1.354", "H -1.030 -0.311 0.593", "H -2.367 0.673 1.199", "H 1.221 0.102 1.559", "H 1.660 0.468 -1.372", "H 1.251 -1.025 -1.501", "H -0.945 -1.695 -1.599", "H -0.098 -2.437 -0.545", "H 0.879 -1.780 1.339", "H 1.971 -0.603 0.391"], "saddle 1": ["F -0.307 0.359 -0.969", "Si 0.383 1.488 0.102", "F 1.410 2.167 1.232", "F 1.487 1.865 -1.105", "C -0.840 2.913 -0.179", "Cl -1.552 3.624 1.345", "F 1.903 -0.258 0.391", "F -0.391 0.652 1.356", "O 1.051 -2.468 0.288", "O -0.095 -2.104 -2.133", "O -1.004 -1.942 1.939", "H -0.354 3.754 -0.691", "H -1.700 2.598 -0.784", "H -0.905 -0.985 1.752", "H -1.880 -2.178 1.596", "H 0.662 -2.512 -0.625", "H 0.266 -2.433 0.900", "H -0.176 -1.162 -1.877", "H 0.516 -2.110 -2.886", "H 1.528 -1.267 0.348"], "intermediate 2": ["F -1.172 0.306 -0.138", "Si -0.775 -1.269 0.469", "F 0.918 -1.018 -0.024", "F -0.325 -2.762 1.182", "C -1.140 -2.187 -1.202", "Cl -1.031 -1.200 -2.749", "F -0.348 -0.487 1.969", "F -2.375 -1.440 1.047", "O 0.087 2.213 -1.470", "O 1.994 1.261 -0.065", "O 1.172 1.670 2.313", "H -2.150 -2.616 -1.221", "H -0.424 -3.005 -1.359", "H 0.540 0.910 2.271", "H 0.622 2.462 2.419", "H 1.740 1.555 0.893", "H 1.336 1.749 -0.689", "H 1.659 0.304 -0.092", "H -0.494 1.490 -1.129", "H 0.166 2.061 -2.425"], "saddle 2": ["F -1.173 0.494 0.478", "Si -1.355 1.111 -1.091", "F -1.323 1.602 -2.697", "F -2.348 -0.184 -1.476", "C 0.357 -0.364 -1.850", "Cl 0.500 -2.060 -1.153", "F -2.627 2.103 -0.667", "F -0.196 2.295 -0.730", "O -0.864 -1.549 2.235", "O 1.696 0.716 0.115", "O 1.729 -0.757 2.218", "H -0.365 -0.472 -2.663", "H 1.320 -0.174 -2.351", "H 2.308 -1.525 2.091", "H -1.349 -1.294 3.035", "H -1.104 -0.874 1.565", "H 0.943 0.351 -0.687", "H 1.338 1.587 0.367", "H 0.811 -1.126 2.307", "H 1.700 0.121 0.953"], "the products' complex": ["F -3.113 1.762 -0.089", "Si -1.457 1.601 -0.302", "F -1.454 0.105 0.545", "F -1.345 3.059 -1.145", "C 1.533 -0.903 2.007", "Cl 2.177 0.783 2.187", "F -1.081 2.389 1.140", "F -1.609 0.757 -1.752", "O -0.680 -2.274 -0.488", "O 0.429 1.397 -0.533", "O 1.285 -0.791 -1.645", "H 1.699 -1.422 2.957", "H 2.081 -1.383 1.190", "H 0.467 -0.823 1.773", "H -1.358 -2.614 -1.092", "H -1.066 -1.455 -0.106", "H 0.754 0.557 -1.005", "H 0.939 1.464 0.297", "H 1.196 -0.772 -2.610", "H 0.604 -1.439 -1.329"], "intermediate 3": ["F -1.471 0.436 -0.148", "Si -0.400 0.389 1.187", "F -1.095 1.831 1.751", "F -1.453 -0.594 2.067", "C 0.885 0.347 2.641", "Cl 2.483 1.236 2.426", "F 0.363 -0.982 0.442", "F 1.212 0.814 -2.458", "O 0.515 -1.431 -2.174", "O -2.147 -1.097 -2.291", "O 0.725 1.523 0.045", "H 1.181 -0.685 2.864", "H 0.452 0.788 3.548", "H 0.906 -0.216 -2.392", "H -2.680 -1.864 -2.031", "H 0.530 -1.446 -1.186", "H -2.037 -0.570 -1.469", "H -0.461 -1.436 -2.376", "H 0.895 1.249 -0.896", "H 1.596 1.707 0.448"]}, "run_times": ["search by a learned potential (OrbMol-v2) plus a model of solvation, 2 runs (12 to 20 atoms): 333 to 901 s each on 16 vCPUs (AMD EPYC).", "convergence of saddles, with the descents to their ends, by B3LYP-D4 in C-PCM water, in PySCF, 5 runs (20 atoms): 446 to 839 s each on 8 vCPUs (AMD EPYC, Intel Xeon).", "relaxation of the lowest candidates by B3LYP-D4 in C-PCM water, in PySCF, 5 runs (20 atoms): 221 to 517 s each on 8 vCPUs (AMD EPYC).", "vibrations by B3LYP-D4 in C-PCM water, in PySCF, 8 runs (20 atoms): 334 to 525 s each on 16 vCPUs (AMD EPYC).", "def2-TZVPD single points in PySCF, in four functionals in SMD water, and in ωB97M-V also in C-PCM and a vacuum, 14 runs (2 to 20 atoms): 11 to 653 s each on 4 vCPUs (AMD EPYC, Intel Xeon).", "search by a learned potential (OrbMol-v2) plus a model of solvation, 4 runs (2 to 8 atoms): 11 to 23 s each on 4 vCPUs (AMD EPYC, Intel Xeon).", "relaxation of the lowest candidates by B3LYP-D4 in C-PCM water, in PySCF, 5 runs (2 to 12 atoms): 12 to 105 s each on 4 vCPUs (AMD EPYC, Intel Xeon).", "vibrations by B3LYP-D4 in C-PCM water, in PySCF, 5 runs (2 to 12 atoms): 7 to 189 s each on 4 vCPUs (AMD EPYC)."]}